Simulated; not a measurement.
{"formula": "K2Sc2Bi2S", "space_group": "I4/mmm", "property": "electric field gradients and quadrupole couplings", "method": {"name": "r²SCAN+rVV10", "program": "dft", "known_error": "In our tests on 74 crystals, 83 quadrupole couplings of various elements lay typically 10% from the measured ones, and within 25% four times in five, though small ones can be far off."}, "notes": ["The gradients are for atoms at rest. Vzz is the tensor's principal value of largest size. A coupling is the size of eQVzz/h, for the isotope's tabulated quadrupole moment Q (Stone, IAEA, INDC(NDS)-0833, 2021, and for Bi arXiv:2503.19488). The gradients are calculated with harder PAW data than usual, which can change the gradients at elements other than Bi by about a tenth.", "Spin–orbit coupling is left out, which can move the gradients at and beside Bi. In our tests it moved some heavy elements' by next to nothing, and Bi's in Bi₂Se₃ by over half."], "caution": "Some of these results are doubtful; see the notes after them.", "values": {"sites": {"K": {"Vzz_1e21_V_per_m2": -0.78, "asymmetry": 0.0, "isotope": "39K", "quadrupole_coupling_size_MHz": 1.13, "highest_NQR_line_MHz": 0.566}, "Sc": {"Vzz_1e21_V_per_m2": -4.19, "asymmetry": 0.76, "isotope": "45Sc", "quadrupole_coupling_size_MHz": 22.3, "highest_NQR_line_MHz": 4.48}, "Bi": {"Vzz_1e21_V_per_m2": -5.77, "asymmetry": 0.0, "Vzz_axis": "along c", "isotope": "209Bi", "quadrupole_coupling_size_MHz": 58.9, "highest_NQR_line_MHz": 9.81}, "S": {"Vzz_1e21_V_per_m2": -0.68, "asymmetry": 0.0, "isotope": "33S", "quadrupole_coupling_size_MHz": 1.14, "highest_NQR_line_MHz": 0.569}}}, "structure": {"cell": {"a": 4.932, "c": 17.803}, "sites": [["K", "4e", 0, 0, 0.1794], ["Sc", "4c", 0, 0.5, 0], ["Bi", "4e", 0, 0, 0.3883], ["S", "2a", 0, 0, 0]], "relaxed_in": "r²SCAN+rVV10", "starting_structure": "a calculated one from the Alexandria database"}, "ground_state": {"method": "r²SCAN+rVV10", "program": "dft", "energy_above_hull_meV_per_atom": 0, "magnetic_order": "none"}, "notes_on_the_results": {"notes": ["By Löwdin's projections, Bi's p orbital along the axis of Vzz holds 1.43 electrons, and the two across it 1.42 each on average. These counts move charge from anions to cations, so they compare only between sites with like neighbours, and to about 0.03 electron. In our tests an imbalance of under 0.2 electron followed the gradient poorly.", "At K, Sc and S, a coarser mesh of k-points may change the gradient by up to a quarter, or by 0.04 × 10²¹ V/m² where it is small.", "The remaining notes are on the crystal's structure and ground state.", "Spin–orbit coupling takes the ground state's density of states at the Fermi level from 0.18 to 0.08 per eV per atom."]}, "run_times": {"this_property": ["r²SCAN+rVV10 single point with electric field gradients, 2 runs (7 atoms, 800 eV cutoff): 21 s (972 k-points) and 27 s (1,944 k-points) on 16 vCPUs.", "r²SCAN+rVV10 single point (7 atoms, 392 k-points): 29 s on 4 vCPUs (Intel Xeon).", "Together these used 15 vCPU-minutes."]}}